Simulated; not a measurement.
{"formula": "Hf3SnO8", "space_group": "P2", "property": "surface energy and band edges", "of": {"face": "(0 1 1)", "terminations": ["O, with Hf at 0.16 Å, O at 0.60 Å, O at 1.11 Å, Hf at 1.54 Å, O at 1.71 Å, O at 1.95 Å and Hf at 2.09 Å beneath it as cut", "O, with Sn at 0.20 Å beneath it as cut"]}, "method": {"name": "r²SCAN on a slab", "program": "dft"}, "notes": ["The cut breaks 10.6 Hf–O (2.02 to 2.17 Å) and 5.3 Sn–O (2.03 to 2.06 Å) bonds per nm², for the two new faces together.", "The slab's two sides differ, so its energy and stress are their means, and any pair of numbers is in the order of the terminations.", "The slab is bare and stoichiometric. A learned potential (PET-OMat) chose its cut.", "The values leave out spin–orbit coupling.", "The remaining notes are on the crystal's structure and ground state.", "The gap in r²SCAN is typically 20 to 30% too narrow, by our tests."], "caution": "Some of these results are doubtful; see the notes after them.", "structure": {"cell": {"a": 4.882, "b": 5.728, "c": 5.217, "beta": 90.51}, "sites": [["Hf", "1a", 0, 0, 0], ["Hf", "1b", 0, 0.6424, 0.5], ["Hf", "1c", 0.5, 0.4998, 0], ["Sn", "1d", 0.5, 0.1474, 0.5], ["O", "2e", 0.2208, 0.7115, 0.83], ["O", "2e", 0.231, 0.9239, 0.329], ["O", "2e", 0.2729, 0.4225, 0.3251], ["O", "2e", 0.2752, 0.2105, 0.8249]], "relaxed_in": "r²SCAN", "starting_structure": "a calculated one from the Materials Project", "slab": {"atoms": 60, "thickness_A": 19.3, "surface_cell": {"a": 4.88, "b": 7.75, "gamma": 90.3}}}, "values": {"mean_surface_energy_J_per_m2": null, "ionisation_energy_eV": null, "electron_affinity_eV": null}, "ground_state": {"method": "r²SCAN", "program": "dft", "energy_above_hull_meV_per_atom": 34, "magnetic_order": "none"}, "notes_on_the_results": {"notes": ["As cut, the slab has an electric field inside, from a polar cut or from charge that passes between its sides, and it wasn't relaxed. Another termination of this face needn't have one. Such a field tilts a slab's levels, and makes its energy depend on its thickness. So its figures are unreliable, and none is given as a value."], "on_the_method": {"known_error": "None applies, since it gives no value."}}, "run_times": {"this_property": ["The learned potential PET-OMat, first guess at the structure, which DFT may not use (12 atoms): 9 s on 4 vCPUs (AMD EPYC).", "The learned potential PET-OMat, screening and relaxations of candidate slabs, 5 runs (at most 128 atoms): from 1.7 min (1 face) to 7.6 min (13 faces) on 16 vCPUs (AMD EPYC), summing to 17 min.", "r²SCAN single point, 6 runs: from 19 s (24 atoms, 20 k-points, cell with vacuum) to 6.8 min (60 atoms, 88 k-points, cell with vacuum) on 16 vCPUs, summing to 14 min.", "r²SCAN single point, 8 runs: from 10 s (12 atoms, 100 k-points) to 5.6 min (60 atoms, 12 k-points, cell with vacuum) on 4 vCPUs, summing to 13 min.", "r²SCAN single point, 6 runs: from 24 s (36 atoms, 20 k-points, cell with vacuum) to 2.3 min (60 atoms, 84 k-points, cell with vacuum) on 16 vCPUs (AMD EPYC), summing to 5.2 min.", "r²SCAN single point (24 atoms, 9 k-points, cell with vacuum): 27 s on 4 vCPUs (AMD EPYC).", "r²SCAN relaxation in a fixed cell (24 atoms, 12 k-points, cell with vacuum, 5 steps): 30 s on 16 vCPUs (AMD EPYC).", "r²SCAN relaxation in a fixed cell (36 atoms, 12 k-points, cell with vacuum, 7 steps): 31 s on 16 vCPUs (AMD EPYC).", "r²SCAN single point with band energies (36 atoms, 20 k-points, bands at 38 k-points, cell with vacuum): 1.9 min on 16 vCPUs (AMD EPYC).", "r²SCAN single point with band energies (12 atoms, 36 k-points, bands at 1 k-point): 8 s on 4 vCPUs (AMD EPYC).", "HSE06 single point with band energies (12 atoms, 36 k-points, bands at 2 k-points): 15 s on 16 vCPUs (AMD EPYC).", "HSE06 single point (24 atoms, 9 k-points, cell with vacuum): 36 s on 16 vCPUs (AMD EPYC).", "r²SCAN single point with band energies (12 atoms, 54 k-points, bands at 1 k-point): 14 s on 4 vCPUs (Intel Xeon Platinum 8175M).", "Together these used 12 vCPU-hours.", "These runs were for 7 cuts of its faces together."]}}